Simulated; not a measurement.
{"formula": "PtIn6Ge2O9", "space_group": "Fm-3m", "property": "point defect", "of": {"defect": "Ge on Pt's site"}, "method": {"name": "r²SCAN supercell at one k-point, searched from several starting structures in PBEsol, corrected for its size, and set against HSE06's band edges", "program": "VASP 6.6.1, with our DFT code for the band edges and the permittivity, and pydefect 0.10.1 for the correction"}, "notes": ["The band edges are HSE06's, by our DFT code, 2.5 eV apart. Aligned by the mean electrostatic potential, HSE06's valence-band top lies 0.32 eV below r²SCAN's, and its conduction-band bottom 0.22 eV above r²SCAN's, whose gap is 2.01 eV with the supercell's settings. These values leave out spin–orbit coupling, which narrows the ground state's gap by 0.09 eV. Unless it is said below, a deep level stays put while those edges move, so its depth changes by that edge's shift.", "Each charge's spin was chosen at a k-point that splits degenerate levels, and in PBEsol unless another came close there, so a higher one may be the true one. An electron that might trap itself beside it wasn't sought. Only the nearest neighbours are listed, so longer bonds may be left out.", "The remaining notes are on the crystal's structure and ground state.", "The gap of an oxide of Zn, Cd, In or tetravalent Sn in r²SCAN is often half the real one."], "caution": "Some of these results are doubtful; see the notes after them.", "values": {"stable_charges": null, "transition_levels": null, "formation_energy_with_fermi_level_at_valence_band_top_eV": null, "formation_energy_with_fermi_level_in_mid_gap_eV": null}, "structure": {"cell": {"a": 10.1}, "sites": [["Pt", "4a", 0, 0, 0], ["In", "24e", 0.2615, 0, 0], ["Ge", "8c", 0.25, 0.25, 0.25], ["O", "4b", 0.5, 0.5, 0.5], ["O", "32f", 0.3504, 0.3504, 0.3504]], "relaxed_in": "r²SCAN", "starting_structure": "a measured one from the Crystallography Open Database"}, "ground_state": {"method": "r²SCAN", "program": "our DFT code", "energy_above_hull_meV_per_atom": 0, "magnetic_order": "none"}, "notes_on_the_results": {"notes": ["Charges from +4 to −2 were calculated, in a supercell of 72 atoms whose images lie 10.1 Å apart. There, at one mean-value k-point, away from Γ, VASP relaxed 22 defect structures with PBEsol, and then, with r²SCAN, the best at each charge that the defect held. A relaxation stops, often at its first step in the second functional, once it is predicted to gain under 4 meV more in the first or 8 meV in the second, and that gain is counted. One that runs out of steps may have up to 50 meV left. The size correction (after Kumagai and Oba) uses a static permittivity of 18.4.", "The defect's levels aren't settled, since not every starting structure settled in the search for a distortion that traps a hole there.", "What follows is what came out all the same, and none of it is settled. As the Fermi level rises through the gap, the defect's charge goes from +4 to +3, then +2, then +1, then 0, then −1, then −2. (+4/+3) lies 0.80 eV above the valence-band top and 1.75 eV below the conduction-band bottom. (+3/+2) lies 0.97 eV above the valence-band top and 1.58 eV below the conduction-band bottom. (+2/+1) lies 1.50 eV above the valence-band top and 1.05 eV below the conduction-band bottom. (+1/0) lies 1.64 eV above the valence-band top and 0.91 eV below the conduction-band bottom. (0/−1) lies 2.23 eV above the valence-band top and 0.31 eV below the conduction-band bottom. (−1/−2) lies 2.47 eV above the valence-band top and 0.08 eV below the conduction-band bottom.", "At a charge of 0, it has 6 In at 2.75 Å, where Pt had 6 In at 2.64 Å. At a charge of −1, with one unpaired electron, it has 6 In at 2.74 Å, where Pt had 6 In at 2.64 Å. At a charge of +1, with one unpaired electron and 52% of the atoms' spin on four In, it has 6 In at 2.75 to 2.78 Å, where Pt had 6 In at 2.64 Å. At a charge of +2, with two unpaired electrons and 64% of the atoms' spin on six In, it has 6 In at 2.78 Å, where Pt had 6 In at 2.64 Å. At a charge of −2, it has 6 In at 2.73 Å, where Pt had 6 In at 2.64 Å.", "Formation energy, not settled: 2.87 eV with the Fermi level in mid-gap (−1.44 eV at the valence-band top and 3.07 eV at the conduction-band bottom), under the conditions of growth that favour the defect most, with chemical potentials, counted from the elements at 0 K, of 0.00 eV for Ge and −1.50 eV for Pt, in equilibrium with elemental Ge and solid In₂O₃ from the Materials Project. Under the conditions that favour it least, it costs 1.57 eV more. Where the energy is below zero, the defect would form until it had moved the Fermi level.", "At a charge of +1 the defect can capture a hole from the valence-band top, which frees 1.50 eV. Its luminescence isn't settled, since its levels aren't, so these numbers are only for information. The atoms then move, by 1.0 amu^½ Å in mass-weighted distance, and give 0.35 eV to phonons, so the emission peaks at 1.15 eV. Of that relaxation, 0.21 eV is the correction for the cell's size, mostly for the ions' polarisation beyond it. The motion and its forces are only those within the cell. By the forces that set off that motion, the phonons' mean energy is 57 meV, and so the Huang–Rhys factor is 6.2. That makes the band 0.33 eV wide at half its height in the cold, and 0.37 eV at 300 K. The two states' parabolas cross 0.94 eV up, which is the classical barrier to capture without light. Any error in HSE06's gap passes into these energies.", "That near the conduction-band bottom, and at so high a charge, (−1/−2) may not lie in the gap at all, given the error of the correction for the cell's size. Not every starting structure settled in the search for a distortion that traps a hole at a charge of 0, so a lower state at a charge of +1 may have been missed."], "on_the_method": {"known_error": "This sort of defect wasn't checked systematically, but donors' levels deeper than 0.1 eV were 0.4 eV from measured ones on average, and anion vacancies' 0.6 eV; formation energies were 0.5 eV off for Schottky and Frenkel pairs, nearly all in halides, and a like calculation of neutral oxygen vacancies was 0.8 eV off."}}, "run_times": {"this_property": ["Our DFT code, r²SCAN single point (18 atoms, 4×4×4 k-mesh): 7 s on 4 vCPUs (AMD EPYC 9R45).", "Our DFT code, HSE06 single point with band energies (18 atoms, 4×4×4 k-mesh, bands at 1 k-point): 59 s on 16 vCPUs (AMD EPYC).", "Our DFT code, r²SCAN single point with band energies (18 atoms, 4×4×4 k-mesh, bands at 4 k-points): 13 s on 4 vCPUs (Intel Xeon Platinum 8259CL).", "Our DFT code, r²SCAN DFPT Γ-point phonons, permittivity and Born charges with their ground state (18 atoms, 4×4×4 k-mesh, further k-points of its own for the field's response): 40 s on 16 vCPUs (AMD EPYC).", "pydefect, finite-size charge corrections, 27 runs: 2 to 4 s each on 4 vCPUs, summing to 59 s.", "Its runs, timed or not, include those on the perfect crystal, and any on an element, but not those behind its hull of competing phases."]}}